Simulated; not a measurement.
{"film": "amorphous In–Zn oxide (In:Zn = 1:3)", "defect": "an oxygen vacancy", "method": "Plane-wave PAW DFT in VASP 6.6.1, with the potentials In_d, Ga_d_GW, Zn, O and H, at 450 eV, in a periodic amorphous cell of about 72 metal atoms, made self-consistent at the one k-point (¼, ¼, ¼). Each run begins with a rough one in PBEsol, which in a charged cell gives a BRMIX warning, as it starts from neutral atoms. Every run is a single point at a structure that r²SCAN relaxed in our DFT code, in a cell that a learned potential had quenched. A defect's structure is a minimum from a search about one site. It needn't be the lowest there, nor its charge the stable one. The cell has one defect for about 100 O, and a uniform background cancels any charge. Its O are matched to the perfect film's by the least movement, which also names any vacant site, and a distance from the defect is from the nearest of that site and its H. r²SCAN and LAK are meta-GGAs, and HSE06 is a screened hybrid. A shift is a core electron's binding energy, as XPS sees it, less its element's mean in the perfect cell. An initial-state shift has no hole, and is that of the depth of r²SCAN's 1s level, for the metals too. A shift with the hole comes from the cost in total energy of taking an electron from one atom's O 1s, In 3d, Ga 2p or Zn 2p shell and out of the cell, while the valence electrons relax, without spin, and the atoms and the other core electrons are held. That cost less the 1s level's depth is set against its mean over eight O, or two atoms of that metal, drawn at random from the perfect cell, and the difference is added to the initial-state shift. A defect's cell is aligned with the perfect one on the levels of the half of the atoms that lie furthest from the defect. The atoms described are any hydroxyl's O, the nearest metal to any H on metal and, where electrons are trapped, the nearby metal or pair of metals whose spheres gain most s electrons in r²SCAN. Beside an H, those must also match the metals that hold the electrons in our DFT code. If that leaves no O or no metal, the most changed one is added, which is that within 4 Å whose 1s level the defect moves most, up or down. In, Ga and Zn count as bonded to O within 2.65, 2.35 and 2.5 Å, and to H within 2.45, 2.2 and 2.25, and H to O within 1.3.", "film's_making": "The film is modelled by 7 cubic, periodic and stoichiometric cells of 153 atoms, with no surface and no hydrogen of their own. A learned potential cooled each from a melt, at 30 K/ps from 1,900 to 700 K, at no pressure. Most compositions were cooled more slowly, but those like this one then tend to crystallise. 3 more of this film's cells were dropped for beginning to crystallise. r²SCAN relaxed the cells to zero pressure, though a cube keeps a shear stress of about 1 GPa, and aged them: it put a vacancy (neutral, and +2) or a proton at each O, or a hydride beside each metal atom, relaxed, undid that and relaxed again, and kept any form that was over 0.04 eV lower with no O–O or metal–metal bond. A wider search can still find lower ones. A sputtered or ALD film isn't made so, and its structure may differ.", "known_errors": "An initial-state shift can have the wrong sign beside a defect: in our first 450 or so defects, r²SCAN's hole added 0.4 to 1.0 eV at a hydroxyl, and took 0.3 to 1.0 eV from a metal with trapped electrons, 0.2 ± 0.1 from a hydride's metal and 0.1 ± 0.2 from an O beside a vacancy. Beside a charged defect that was alone, with no free carriers, the shifts would be roughly 0.2 eV higher for each positive charge and lower for each negative one, which can be 100% of them, and that isn't added. The few drawn atoms leave the zero of the shifts with a hole unsure by about 0.04 eV, or 8% of a shift of 0.5 eV. In five defects' cells, a cutoff of 600 eV or four k-points moved r²SCAN's shifts by at most 0.01 eV, or 2% of their mean size. Between gases, such shifts were within about 5% of those of PySCF with all electrons, though each metal had only two or three gases. No larger cell was tried, and no second code has repeated a film.", "lab_check": "Against hydroxyls' measured O 1s shifts in eight crystalline hydroxides and oxyhydroxides, r²SCAN's were 14% (0.16 eV) off on average, mostly too small, which passes our bar of 25%. LAK's and HSE06's were 12% off. In amorphous InGaZnO₄, ZnGa₂O₄ and ZnAl₂O₄, seven separations of O 1s from a metal's line, less the same in that metal's own oxide, were 92% (0.23 eV) off in r²SCAN, which misses that bar, though the sources themselves scatter by 0.1 to 0.3 eV. The shifts of metal–metal bonds in GaSe and InSe had the right sign and were 33% too small, but are too few for a test. No shift at a vacancy or a hydride was checked.", "series": "XPS shifts: oxygen vacancies in amorphous In–Zn oxide (In:Zn = 1:3)", "cell": {"name": "cell 2, site 113", "atoms_with_no_defect": "In18 Zn54 O81", "side_Å": 12.27, "film's_density_g/cm³": 6.03}, "charge": "0", "metals_about_the_vacant_site_in_the_perfect_film": "In2Zn2", "atoms_within_4_Å_of_the_defect_or_described_below,_by_their_numbers_in_this_cell,_xyz_in_Å": "the vacant site: 0.00 0.00 0.00; Zn 47: 0.53 -1.30 -0.52; In 11: -0.70 -0.27 1.73; In 12: 1.31 1.99 0.26; O 100: 0.23 -0.56 -2.35; O 151: -0.33 1.98 1.62; Zn 29: -1.61 -0.10 -2.03; O 105: -2.53 0.83 -0.52; O 118: 2.54 -1.13 -0.95; Zn 51: -1.62 2.51 0.09; O 73: 2.65 0.60 1.31; O 124: -2.26 -1.81 1.34; O 72: -0.11 3.01 -1.07; O 123: -0.02 -3.23 -0.32; Zn 27: 2.81 -1.44 1.10; O 85: 0.67 -0.06 3.38; O 122: 2.60 1.77 -1.44; O 96: -2.30 -1.88 -1.82; Zn 49: -3.51 -1.03 0.02; In 2: 2.11 0.35 -2.99; Zn 35: 3.69 0.48 -0.39; O 81: 1.73 -2.85 1.76; Zn 70: -1.25 -3.40 1.26; O 77: -2.38 0.22 3.05", "about_this_form": ["In r²SCAN this form's highest filled level lies over the conduction edge or within 0.3 eV of it, so in a larger cell the band may take its electrons.", "The film doesn't go back once this defect is undone, so its changes include a lasting rearrangement."], "atoms": [{"line": "O 1s of atom 124", "is": "the most changed O within 4 Å", "neighbours_(and_how_many_O_each_metal_has)": "Zn at 1.89 Å (4 O), Zn at 1.98 Å (5 O), In at 2.13 Å (6 O), In at 2.22 Å (4 O)", "from_the_defect_Å": 3.19, "in_the_perfect_film": "Zn at 1.90 Å (4 O), Zn at 2.04 Å (4 O), In at 2.14 Å (5 O), In at 2.19 Å (6 O)", "moved_from_there_Å": 0.14, "initial-state_shift_in_r²SCAN_eV": -0.24, "of_which_the_change_from_the_perfect_film_eV": -0.33, "shift_with_the_hole_eV": {"r²SCAN": -0.32, "LAK": -0.36, "HSE06": -0.38}}, {"line": "In 3d of atom 11", "is": "a metal with a share of the trapped electrons", "neighbours": "O at 2.16, 2.19, 2.22 and 2.28 Å; nearest metal Zn at 2.77 Å", "from_the_defect_Å": 1.89, "in_the_perfect_film": "O at 2.09, 2.11, 2.12, 2.14 and 2.23 Å; nearest metal Zn at 3.14 Å", "moved_from_there_Å": 0.29, "s_electrons_gained_in_r²SCAN": 0.12, "initial-state_shift_in_r²SCAN_eV": 0.12, "of_which_the_change_from_the_perfect_film_eV": 0.16, "shift_with_the_hole_eV": {"r²SCAN": -0.51, "LAK": -0.55, "HSE06": -0.61}}], "other_atoms_within_4_Å": {"columns": "the atom (and its neighbours), its distance from the defect in Å, its initial-state shift in r²SCAN, and the change in that from the perfect film, in eV", "rows": ["Zn 47 (3 O, was 4 O) 1.50 0.51 0.42", "In 12 (5 O, was 6 O) 2.40 0.31 0.38", "O 100 (InZn3, was InZn4) 2.43 -0.13 0.02", "O 151 (In2Zn3) 2.58 0.46 0.17", "Zn 29 (4 O, was 5 O) 2.59 -0.09 0.20", "O 105 (Zn4) 2.71 0.51 0.11", "O 118 (InZn4) 2.94 -0.08 -0.17", "Zn 51 (4 O) 2.99 0.69 0.00", "O 73 (InZn4) 3.02 -0.07 0.06", "O 72 (In2Zn2) 3.20 0.53 0.14", "O 123 (In2Zn2) 3.24 -0.06 -0.20", "Zn 27 (4 O) 3.34 0.22 -0.03", "O 85 (InZn3) 3.45 -0.03 -0.01", "O 122 (In3Zn) 3.45 0.40 0.22", "O 96 (In2Zn2, was In2Zn) 3.48 -0.57 0.17", "Zn 49 (5 O, was 4 O) 3.66 -0.12 -0.14", "In 2 (6 O) 3.67 0.31 -0.03", "Zn 35 (4 O) 3.74 0.17 -0.08", "O 81 (InZn2) 3.77 -0.23 -0.09", "Zn 70 (4 O) 3.84 -0.05 -0.10", "O 77 (In3Zn) 3.88 -0.51 -0.14"]}, "initial-state_shifts_in_r²SCAN_of_the_cell's_80_O": {"mean_change_from_the_perfect_film_of_the_13_within_4_Å_eV": 0.0, "greatest_eV": {"here": 0.65, "at_the_same_sites_in_the_perfect_film": 0.61}, "number_over_+0.8_eV": {"here": 0, "at_the_same_sites_in_the_perfect_film": 0}}, "mean_seconds_for_one_hole_on_16_vCPUs,_with_the_last_two_starting_from_r²SCAN's_orbitals": {"the start in PBEsol": 232, "r²SCAN": 372, "LAK": 500, "HSE06": 2350}, "run_times": ["r²SCAN ground state, with core levels and field gradients, in VASP, 2 runs (152 to 153 atoms): 330 to 380 s each on 16 vCPUs (Intel Xeon).", "single points with a core hole in r²SCAN, then LAK, then HSE06, in VASP, 2 runs (152 atoms): 2,505 to 4,407 s each on 16 vCPUs (AMD EPYC, Intel Xeon).", "LAK ground state, with core levels and field gradients, in VASP (152 atoms): 617 s on 16 vCPUs (Intel Xeon).", "HSE06 ground state, with core levels and field gradients, in VASP (152 atoms): 2,180 s on 16 vCPUs (Intel Xeon)."]}